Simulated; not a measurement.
{"formula": "Ca2PtZn4Ge3", "space_group": "P-4m2", "property": "plasma frequency and Fermi velocity", "method": {"name": "r²SCAN", "program": "The DFT code and BoltzTraP2 26.3.1", "known_error": "In our tests on 28 metals, its plasma frequencies missed the measured ones by 13% in the median and were mostly too high, most of all in the magnets Fe and FeSn, at 1.7 and 2.6 times the measured."}, "notes": ["BoltzTraP2 interpolated the bands from 276 irreducible k-points. The sums over the Fermi surface are at 300 K, without spin–orbit coupling. The plasma frequency is Drude's, unscreened. All electrons are taken to have one mean free path λ, which isn't calculated. Correlations that make electrons heavier are left out."], "structure": {"cell": {"a": 4.135, "c": 10.842}, "sites": [["Ca", "2g", 0, 0.5, 0.2443], ["Pt", "1a", 0, 0, 0], ["Zn", "1c", 0.5, 0.5, 0.5], ["Zn", "1d", 0, 0, 0.5], ["Zn", "2g", 0, 0.5, 0.8624], ["Ge", "1b", 0.5, 0.5, 0], ["Ge", "2g", 0, 0.5, 0.638]], "relaxed_in": "r²SCAN", "starting_structure": "a calculated one from the Alexandria database"}, "values": {"plasma_frequency_eV": 4.4, "rms_fermi_velocity_1e5_m_per_s": 7.13, "resistivity_times_mean_free_path_1e-16_ohm_m2": 19.4, "lowest_plasma_frequency_eV": 2.74, "highest_plasma_frequency_eV": 5.02, "resistivity_times_mean_free_path_along_best_axis_1e-16_ohm_m2": 14.9, "resistivity_times_mean_free_path_along_worst_axis_1e-16_ohm_m2": 47.8}, "ground_state": {"method": "r²SCAN", "program": "dft", "energy_above_hull_meV_per_atom": 65, "magnetic_order": "none"}, "notes_on_the_results": {"notes": ["The plasma frequency is 5.02 eV in the ab plane and 2.74 along c, with a root mean square of 4.40. On their own k-mesh, these sums have 0.27 states per eV and atom at the Fermi level.", "The resistivity times λ is 14.9 × 10⁻¹⁶ Ω m² in the ab plane and 47.8 along c, with a harmonic mean of 19.4."]}, "run_times": {"this_property": ["r²SCAN single point with band energies (10 atoms, 256 k-points, bands at 50 k-points): 27 s on 4 vCPUs (AMD EPYC).", "r²SCAN single point with band energies, 4 runs (10 atoms, 256 k-points): from 16 s (bands at 126 k-points) to 28 s (bands at 320 k-points) on 16 vCPUs (AMD EPYC), summing to 89 s.", "BoltzTraP2, band interpolation and Boltzmann transport, 3 runs (10 atoms, 5 bands): from 7 s (50 irreducible k-points) to 8 s (126 irreducible k-points) on 4 vCPUs (AMD EPYC), summing to 22 s.", "Together these used 27 vCPU-minutes."]}}